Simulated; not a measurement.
{"formula": "TmZn", "space_group": "Pm-3m", "property": "relaxed structure and ground state", "method": {"name": "vdW-DF3-opt2", "program": "VASP 6.6.1", "in_general": "The crystal is relaxed with density functional theory in VASP, a plane-wave PAW code, using vdW-DF3-opt2, a nonlocal van der Waals functional, with spin. DFT starts from a learned potential's guess (PET-MAD or PET-OMat) where that lies near the starting structure, and from the starting structure too where the guess goes far. A few collinear magnetic orders are tried wherever a moment survives, and the relaxation keeps the starting symmetry unless such an order lowers it. All this is at 0 K, for perfectly ordered crystals, without zero-point energy, spin–orbit coupling or a Hubbard U. VASP gives the energies, forces and stresses, and our own optimiser moves the atoms and the cell, with the stress corrected for the finite cutoff.", "caveats": ["Holding 4f in the core can leave false steps in formation energy against La and Lu, which keep it in the valence. We haven't measured them in vdW-DF3-opt2. A frozen 4f shell overstates the lanthanides' contraction. In our r²SCAN tests against measured cells, insulators' volumes were typically 2% too large with Pr or Nd and 1 to 2% too small with Dy to Tm, against 0.5% too large with Y, La or Lu.", "Our PAW files hold the 4f electrons of Tm in the core, as those of a trivalent ion, so its 4f moments and levels are left out unless a method treats that shell by name."]}, "notes": ["Tm is calculated as trivalent, with its 4f electrons held in the core, so their moment and levels are left out.", "Holding 4f in the core can leave false steps in formation energy against La and Lu, which keep it in the valence. We haven't measured them in vdW-DF3-opt2. A frozen 4f shell overstates the lanthanides' contraction. In our r²SCAN tests against measured cells, insulators' volumes were typically 2% too large with Pr or Nd and 1 to 2% too small with Dy to Tm, against 0.5% too large with Y, La or Lu."], "values": {"volume_Å3_per_atom": 21.08, "density_g_per_cm3": 9.23, "formation_energy_eV_per_atom": -0.377, "band_gap_eV": 0.0, "magnetic_order_without_4f_moments": "none"}, "structure": {"cell": {"a": 3.48}, "sites": [["Tm", "1a", 0, 0, 0], ["Zn", "1b", 0.5, 0.5, 0.5]], "relaxed_in": "vdW-DF3-opt2", "starting_structure": "a measured one from the Crystallography Open Database", "before_relaxation": {"space_group": "Pm-3m", "cell": {"a": 3.514}, "sites": [["Tm", "1a", 0, 0, 0], ["Zn", "1b", 0.5, 0.5, 0.5]]}}, "measured": ["Measured at an unlisted temperature: a = 3.514 Å (Sov. J. Contemp. Phys. 25, 24, 1990; COD 1539463). The relaxed volume is 2.9% smaller."], "notes_on_the_results": {"notes": ["Relaxed TmZn: space group Pm-3m, 2 atoms in the primitive cell, 21.08 Å³ per atom, 9.23 g/cm³", "Neighbours: Tm has 8 Zn at 3.01 Å and 6 Tm at 3.48 Å. Zn has 8 Tm at 3.01 Å [cube]. The shortest Zn–Zn distance is 3.48 Å.", "Formation energy: −0.377 eV per atom, from hcp Tm (space group P6_3/mmc) and hcp Zn (space group P6_3/mmc).", "Magnetism: no moments. No lower state came from starting with parallel or opposed spins. The first, coarse run had moments, which died in the relaxation. Tm's 4f moment is left out, since its 4f electrons are held in the core.", "Band gap (vdW-DF3-opt2): none, so it is a metal. The density of states at the Fermi level, averaged over about 0.1 eV, is 1.14 per eV per atom."]}, "run_times": {"this_calculation": ["The learned potential PET-OMat, first guess at the structure, which DFT may not use (2 atoms): 7 s on 4 vCPUs (Intel Xeon).", "VASP, vdW-DF3-opt2 single point, 7 runs (light settings): from 7 s (2 atoms, 5×5×5 k-mesh, spin-polarised) to 31 s (4 atoms, 512 k-points, spin-polarised) on 16 vCPUs, summing to 2.1 min.", "The learned potential PET-OMat, finite-difference Hessian to precondition DFT's relaxation, 3 runs (2 atoms): 8 to 10 s each on 4 vCPUs (Intel Xeon), summing to 27 s.", "VASP, vdW-DF3-opt2 relaxation, 3 runs (2 atoms, 3 steps): from 37 s (1,024 k-points, spin-polarised) to 55 s (2,916 k-points) on 16 vCPUs (AMD EPYC), summing to 2.2 min.", "VASP, vdW-DF3-opt2 single point with band energies (2 atoms, 11×11×11 k-mesh, bands at 118 k-points): 14 s on 16 vCPUs (Intel Xeon).", "Together these used 74 vCPU-minutes."]}}